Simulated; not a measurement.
{"material": "amorphous SnTiO₄ on 4H-SiC", "family": "amorphous insulators on GaN and silicon carbide", "design": {"channel": "4H-SiC", "host": "Ti", "guest": "Sn", "share": 0.5, "nitrogen": 0}, "what": "band alignment of amorphous SnTiO₄ on 4H-SiC(0001)", "method": "The line-up is the mean of 10 stacks in r²SCAN, and the insulator's edges are the median of 6 vibrating cells in dielectric-dependent PBE0. All were quenched with the learned potential PET-MAD. The channel's edges are HSE06's, with spin–orbit coupling. The code is our DFT code, but for the channel's lattice and spin–orbit shift and the permittivity, which are VASP's. The interfaces are abrupt, with no interlayer. A stack has a gap if r²SCAN gives it over 0.3 eV at its one k-point. The others are averaged in, and the barriers are unsound if they are the majority. The optical permittivity is from r²SCAN in VASP.", "check_against_measurements": {"summary": "Barriers for holes were compared with 18 photoemission values from three groups, mostly of simple oxides on GaN. A change of insulator within one group's values was 0.63 eV off, against 1.03 eV for predicting no change, but among the metal oxides alone it was hardly better than predicting no change. Barriers for electrons failed the same check (1.6 eV off, no better than no change), and oxynitrides, the interface's own dipole and the other properties are unchecked.", "properties": {"barrier for holes": {"bar": "missed, with an error in a change of 0.63 eV, where 0.5 was allowed and predicting no change gives 1.03", "least_change_taken_as_resolved": "0.65 eV"}}, "failed": {"barrier for electrons": "an error in a change of 1.63 eV, against a bar of 0.50 and 1.60 for predicting no change"}}, "known_limit": "Against 12 measured cases on GaN and SiC, ten of this method's conduction edges were within about 0.8 eV, as often high as low. MgO's was about 3 eV too low, and that of an oxide of Al and Ti 1.5 eV too high. So a change in the barrier for electrons between insulators was no better than predicting none.", "caveats": ["By our own rule, a cell is partly crystallised if its cations' strongest Bragg peak is over half a perfect crystal's. Glassy ones have 0.15 to 0.4 of it, and some lie between.", "The hybrid's gaps of these glasses can miss those of real films by about 2 eV either way. Silica's is 9.9 eV against a measured 8.9 (Afanas'ev and Stesmans, 2000), and MgO's barriers on GaN are 2.3 eV for holes and 0.1 for electrons, against a measured 1.2 and 2.8 (Supardan and colleagues, 2019)."], "percent_of_stacks_with_a_gap": 60.0, "channel_gap_ev": 3.137, "values": {"electron_barrier_ev": -0.656, "hole_barrier_ev": 2.001, "insulator_gap_ev": 4.482, "density_g_cm3": 4.488, "optical_permittivity": 4.007}, "standard_errors_of_sampling": {"electron_barrier_ev": 0.152, "hole_barrier_ev": 0.158, "insulator_gap_ev": 0.106, "density_g_cm3": 0.049, "optical_permittivity": 0.075}, "partly_crystallised_but_counted_with_the_rest": {"stacks": "1 of 10", "cells_of_the_glass": "0 of 6"}, "definitions": "The barrier for holes is the channel's valence edge less the insulator's, and that for electrons is the insulator's conduction edge less the channel's. By our own rule, the glass's valence edge passes over one filled level for every 20 anions, which in oxides usually puts it 0.2 to 0.7 eV under the highest, and with nitrogen can put it further. Its conduction edge passes over up to as many empty levels that are spread over fewer than ten atoms.", "run_times": ["r²SCAN and HSE06 on the channel's crystal in our DFT code (8 atoms): 8 s on 16 vCPUs (Intel Xeon).", "melt, quench and vibrations of the glass with PET-MAD, 6 runs (108 atoms): 1,410 to 3,450 s each on 4 vCPUs (AMD EPYC).", "r²SCAN relaxation of the glass in our DFT code, 6 runs (108 atoms): 297 to 1,171 s each on 16 vCPUs (Intel Xeon).", "levels of the glass in our DFT code, once with HSE06 and twice with dielectric-dependent PBE0, 6 runs (108 atoms): 498 to 1,029 s each on 16 vCPUs (Intel Xeon).", "melt and quench of the insulator on the channel with PET-MAD, 10 runs (282 atoms): 1,013 to 1,596 s each on 16 vCPUs (AMD EPYC, Intel Xeon).", "r²SCAN relaxation of the stack in our DFT code, 10 runs (378 atoms): 293 to 810 s each on 16 vCPUs (Intel Xeon)."]}